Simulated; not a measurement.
{"material": "amorphous Zr₀.₇Ti₀.₃O₁.₄₅N₀.₃₆ on Si", "family": "amorphous insulators on silicon, germanium and other cubic channels", "design": {"channel": "Si", "host": "Zr", "guest": "Ti", "share": 0.3, "nitrogen": 0.2}, "what": "one periodic stack of amorphous Zr₀.₇Ti₀.₃O₁.₄₅N₀.₃₆ and Si(001), with two interfaces", "formula": "Ti12Zr28N18O69Si88", "method": "A stack is periodic, with two abrupt interfaces on Si(001), and has no native oxide, interlayer, hydrogen or fixed charge. The insulator has just enough extra anions to take the electrons of the faces' cut bonds. The insulator was melted and quenched between the faces by the learned potential PET-MAD, with every mass set to 25 u, under restraints that keep the channel whole, its back bonds free of anions, the anions apart and the film unpolarised. Then r²SCAN relaxed it for up to about eight steps at one k-point, with the channel's inner planes held, and lined up the two sides by the potentials at their atoms. The insulator's edges are medians over 6 cells of the glass alone, which PET-MAD quenched and r²SCAN relaxed. They are from PBE0 with 1/ε∞ of exact exchange, in one snapshot of PET-MAD's zero-point and 300 K vibrations. The channel's edges are HSE06's at r²SCAN's lattice, with the valence edge raised as spin–orbit coupling raises r²SCAN's. The code is our DFT code, but for the channel's lattice and spin–orbit shift and the glass's ε∞, which are VASP's.", "check_against_measurements": {"summary": "This method failed its check, against internal photoemission from one group on 12 channels and photoemission from seven groups on silicon. Between channels, a change in the insulator's conduction edge over the channel's valence edge was 0.68 eV off (root mean square), where 0.5 was allowed and predicting no change gives 0.70. A change of insulator was 0.69 eV off for electrons, against 0.64, and 0.87 for holes, against 0.92. Without silica, both were about twice as far off as predicting no change. Against internal photoemission, the conduction edges of insulators other than silica lay 0.5 eV too low on silicon, on average, and 0.5 eV too high on germanium. Barriers for holes were 0.7 eV too high on average, and Al₂O₃'s and HfO₂'s on silicon 0.9 to 2.3 eV too high. Nine of the alloy channels weren't compared, SiGe among them. The channel's gap, which the barrier for electrons subtracts, is unchecked, as are the density, the permittivity and the bonds.", "properties": {}}, "caveats": ["The potential feels no long-range field, and it sets where the ions near the interface end up, and so the interface's dipole. Melting eight pairs again in r²SCAN moved their mean barriers by up to 0.7 eV, and the standard errors leave that out.", "A stack has a gap if r²SCAN gives it over 0.3 eV at its one k-point. The others are averaged in, and the mean is unsound if they are the majority.", "By our own rule, a cell is partly crystallised if its cations' strongest Bragg peak is over half a perfect crystal's. Glassy ones have 0.15 to 0.4 of it, and some lie between.", "The hybrid's gaps of these glasses can miss those of real films by about 2 eV either way. Silica's is 9.9 eV against a measured 8.9 (Afanas'ev and Stesmans, 2000)."], "why_null": "On silicon, melts by this potential put the conduction edges of Al₂O₃, AlN and ZrO₂ 0.9 to 1.7 eV below those from internal photoemission, so such melts' barriers are left null where the cations are mostly Al or mostly Zr.", "against_photoemission": "This very pair wasn't compared. In the check's ZrO₂ on Si, the insulator's conduction edge over the channel's valence edge is 0.57 eV below the median of 3 series of measurements (whose values span 1.0 eV), and the barrier for holes is 0.30 eV above the median of 3 series of measurements (whose values span 0.6 eV). Nitrogen moves the valence edge, and this design may miss by another amount.", "this_stack": {"electron_barrier_ev": null, "hole_barrier_ev": null, "r2scan_gap_at_one_k_point_ev": 1.012}, "mean_of_all_stacks": {"electron_barrier_ev": null, "hole_barrier_ev": null, "percent_with_a_gap": 90.0}, "partly_crystallised": false, "strongest_bragg_peak_of_the_cations": 0.278, "mean_atom_of_the_channel_faces": {"bonds_to_insulator_anions": 2.0, "bonds_to_insulator_cations": 0.0, "bonds_along_the_face": 0.0, "share_with_under_four_bonds": 0.0}, "largest_force_left_ev_angstrom": 0.092, "quench_ps": 13.8, "structure_from_learned_potential": {"lattice_angstrom": [[10.88, 0.0, 0.0], [0.0, 10.88, 0.0], [0.0, 0.0, 30.254]], "sites_fractional": [["Si", 0.0072, 0.0042, 0.4529], ["Si", 0.2203, 0.225, 0.4495], ["Si", 0.0191, 0.5255, 0.4523], ["Si", 0.2336, 0.7282, 0.446], ["Si", 0.5226, 0.0215, 0.4493], ["Si", 0.7403, 0.2308, 0.4552], ["Si", 0.5132, 0.5109, 0.4474], ["Si", 0.7162, 0.7214, 0.448], ["Si", 0.1198, 0.3758, 0.4068], ["Si", 0.3738, 0.1263, 0.4062], ["Si", 0.1182, 0.8698, 0.405], ["Si", 0.3722, 0.6173, 0.4024], ["Si", 0.6297, 0.3687, 0.4069], ["Si", 0.8711, 0.1185, 0.4072], ["Si", 0.6184, 0.8712, 0.4046], ["Si", 0.8714, 0.6229, 0.4062], ["Si", 0.9949, 0.2482, 0.3614], ["Si", 0.2492, 0.9969, 0.361], ["Si", 0.9949, 0.7477, 0.3598], ["Si", 0.246, 0.4939, 0.3592], ["Si", 0.4997, 0.2505, 0.3607], ["Si", 0.7479, 0.9969, 0.3605], ["Si", 0.4942, 0.7488, 0.3591], ["Si", 0.7508, 0.495, 0.3606], ["Si", 0.125, 0.125, 0.3147], ["Si", 0.375, 0.375, 0.3147], ["Si", 0.125, 0.625, 0.3147], ["Si", 0.375, 0.875, 0.3147], ["Si", 0.625, 0.125, 0.3147], ["Si", 0.875, 0.375, 0.3147], ["Si", 0.625, 0.625, 0.3147], ["Si", 0.875, 0.875, 0.3147], ["Si", 0.0, 0.0, 0.2697], ["Si", 0.25, 0.25, 0.2697], ["Si", 0.0, 0.5, 0.2697], ["Si", 0.25, 0.75, 0.2697], ["Si", 0.5, 0.0, 0.2697], ["Si", 0.75, 0.25, 0.2697], ["Si", 0.5, 0.5, 0.2697], ["Si", 0.75, 0.75, 0.2697], ["Si", 0.125, 0.375, 0.2248], ["Si", 0.375, 0.125, 0.2248], ["Si", 0.125, 0.875, 0.2248], ["Si", 0.375, 0.625, 0.2248], ["Si", 0.625, 0.375, 0.2248], ["Si", 0.875, 0.125, 0.2248], ["Si", 0.625, 0.875, 0.2248], ["Si", 0.875, 0.625, 0.2248], ["Si", 0.0, 0.25, 0.1798], ["Si", 0.25, 0.0, 0.1798], ["Si", 0.0, 0.75, 0.1798], ["Si", 0.25, 0.5, 0.1798], ["Si", 0.5, 0.25, 0.1798], ["Si", 0.75, 0.0, 0.1798], ["Si", 0.5, 0.75, 0.1798], ["Si", 0.75, 0.5, 0.1798], ["Si", 0.125, 0.125, 0.1349], ["Si", 0.375, 0.375, 0.1349], ["Si", 0.125, 0.625, 0.1349], ["Si", 0.375, 0.875, 0.1349], ["Si", 0.625, 0.125, 0.1349], ["Si", 0.875, 0.375, 0.1349], ["Si", 0.625, 0.625, 0.1349], ["Si", 0.875, 0.875, 0.1349], ["Si", 0.0015, 0.9989, 0.0869], ["Si", 0.2522, 0.2486, 0.0877], ["Si", 0.9948, 0.5008, 0.0887], ["Si", 0.2437, 0.7647, 0.0889], ["Si", 0.4933, 0.0011, 0.0878], ["Si", 0.7486, 0.2552, 0.0896], ["Si", 0.4987, 0.5004, 0.0889], ["Si", 0.7565, 0.7464, 0.0896], ["Si", 0.1209, 0.3752, 0.0452], ["Si", 0.3678, 0.122, 0.0371], ["Si", 0.1244, 0.8803, 0.0352], ["Si", 0.3792, 0.6443, 0.0489], ["Si", 0.6219, 0.3722, 0.0415], ["Si", 0.8787, 0.136, 0.0455], ["Si", 0.629, 0.8729, 0.0481], ["Si", 0.8785, 0.6266, 0.0393], ["Si", 0.0109, 0.2434, 0.9954], ["Si", 0.2211, 0.0302, 0.9839], ["Si", 0.0288, 0.722, 0.9898], ["Si", 0.2359, 0.5299, 0.0117], ["Si", 0.5299, 0.2154, 0.9954], ["Si", 0.7372, 0.018, 0.0071], ["Si", 0.5257, 0.7374, 0.0002], ["Si", 0.7264, 0.5186, 0.9976], ["O", 0.1105, 0.4766, 0.792], ["N", 0.2396, 0.2519, 0.5042], ["O", 0.4346, 0.2357, 0.6656], ["O", 0.3112, 0.795, 0.4842], ["Ti", 0.3633, 0.1185, 0.6278], ["O", 0.7173, 0.7582, 0.9106], ["N", 0.9829, 0.9804, 0.5077], ["O", 0.9379, 0.9359, 0.6009], ["Ti", 0.0304, 0.6897, 0.8833], ["O", 0.4751, 0.9848, 0.4999], ["O", 0.801, 0.9546, 0.9652], ["O", 0.6351, 0.1184, 0.4681], ["O", 0.9188, 0.0339, 0.8028], ["O", 0.9767, 0.4896, 0.5025], ["Zr", 0.5724, 0.1226, 0.7042], ["Zr", 0.0517, 0.2187, 0.6422], ["Zr", 0.8884, 0.3577, 0.5576], ["Zr", 0.5474, 0.8736, 0.6302], ["Zr", 0.7948, 0.6353, 0.8014], ["Ti", 0.6023, 0.2852, 0.8836], ["Zr", 0.2407, 0.443, 0.6119], ["O", 0.4484, 0.9373, 0.8548], ["Zr", 0.7328, 0.1098, 0.8275], ["O", 0.1139, 0.1157, 0.4588], ["Zr", 0.3249, 0.8757, 0.5437], ["O", 0.1756, 0.3408, 0.6646], ["O", 0.0314, 0.5163, 0.8824], ["N", 0.7805, 0.2585, 0.6024], ["O", 0.024, 0.2818, 0.8522], ["O", 0.7172, 0.0867, 0.7547], ["O", 0.3284, 0.9271, 0.7616], ["O", 0.4761, 0.0402, 0.585], ["O", 0.3388, 0.7063, 0.8195], ["Zr", 0.0565, 0.7966, 0.6183], ["N", 0.7664, 0.2429, 0.8749], ["Zr", 0.763, 0.6523, 0.6322], ["O", 0.2107, 0.299, 0.9134], ["O", 0.6815, 0.2611, 0.6872], ["O", 0.4671, 0.4129, 0.7358], ["Zr", 0.6672, 0.5802, 0.9009], ["O", 0.3411, 0.4616, 0.9816], ["O", 0.5138, 0.2438, 0.5338], ["Ti", 0.9988, 0.7271, 0.724], ["O", 0.766, 0.473, 0.9468], ["O", 0.4568, 0.1517, 0.7515], ["Ti", 0.3613, 0.343, 0.5298], ["O", 0.1399, 0.6171, 0.9835], ["O", 0.7982, 0.4968, 0.598], ["N", 0.5169, 0.4482, 0.8838], ["O", 0.9759, 0.2612, 0.7557], ["N", 0.1304, 0.5819, 0.7121], ["N", 0.5597, 0.2075, 0.8337], ["Zr", 0.0081, 0.4387, 0.7325], ["Zr", 0.8063, 0.0765, 0.6153], ["O", 0.9473, 0.7081, 0.5646], ["Zr", 0.5597, 0.8606, 0.8976], ["O", 0.1052, 0.1347, 0.9771], ["O", 0.5899, 0.7278, 0.6682], ["O", 0.6728, 0.0112, 0.6549], ["Ti", 0.7668, 0.3658, 0.6518], ["Zr", 0.8625, 0.8934, 0.9088], ["O", 0.229, 0.0304, 0.5586], ["O", 0.4862, 0.8137, 0.9561], ["N", 0.259, 0.0123, 0.9303], ["N", 0.7795, 0.5187, 0.8534], ["Ti", 0.5699, 0.0951, 0.5378], ["O", 0.5035, 0.2544, 0.9422], ["O", 0.0482, 0.4433, 0.5822], ["O", 0.9299, 0.3676, 0.6724], ["Zr", 0.5384, 0.5833, 0.7135], ["O", 0.9244, 0.7094, 0.6582], ["Zr", 0.8958, 0.3738, 0.8928], ["N", 0.1032, 0.7751, 0.7737], ["Ti", 0.024, 0.8803, 0.8174], ["Ti", 0.4095, 0.5728, 0.854], ["O", 0.6343, 0.631, 0.7665], ["Zr", 0.2998, 0.8898, 0.8236], ["Zr", 0.2484, 0.9652, 0.7045], ["O", 0.7269, 0.0243, 0.5547], ["O", 0.1425, 0.7988, 0.8591], ["Zr", 0.0989, 0.5958, 0.5462], ["N", 0.4221, 0.9952, 0.668], ["O", 0.8983, 0.8689, 0.7296], ["O", 0.3618, 0.6661, 0.726], ["O", 0.3447, 0.4745, 0.8091], ["N", 0.168, 0.8174, 0.6741], ["O", 0.429, 0.7972, 0.5881], ["N", 0.3592, 0.5034, 0.6609], ["Zr", 0.4112, 0.2835, 0.7938], ["O", 0.2021, 0.0968, 0.6495], ["O", 0.1716, 0.7812, 0.56], ["Zr", 0.3653, 0.381, 0.9269], ["O", 0.6147, 0.6191, 0.9814], ["O", 0.9553, 0.3036, 0.9508], ["O", 0.9857, 0.0171, 0.8922], ["O", 0.6141, 0.6172, 0.4625], ["O", 0.1614, 0.6211, 0.6187], ["O", 0.8037, 0.2868, 0.4992], ["Zr", 0.1474, 0.1142, 0.8944], ["Zr", 0.851, 0.8652, 0.5433], ["N", 0.2611, 0.2393, 0.8311], ["N", 0.0137, 0.198, 0.5748], ["O", 0.3257, 0.2859, 0.5891], ["O", 0.7048, 0.971, 0.8697], ["O", 0.2681, 0.4973, 0.5466], ["N", 0.9041, 0.589, 0.749], ["O", 0.4412, 0.4395, 0.4857], ["O", 0.1539, 0.0188, 0.828], ["O", 0.7091, 0.7962, 0.5946], ["O", 0.5304, 0.6921, 0.87], ["Ti", 0.2478, 0.6494, 0.6759], ["O", 0.1032, 0.0536, 0.7361], ["Zr", 0.1702, 0.404, 0.8517], ["Zr", 0.2274, 0.6211, 0.7734], ["Zr", 0.1227, 0.1814, 0.7859], ["O", 0.9256, 0.1051, 0.6695], ["O", 0.6811, 0.514, 0.6731], ["O", 0.7735, 0.788, 0.4908], ["Zr", 0.8963, 0.0492, 0.7355], ["Ti", 0.1053, 0.1129, 0.5317], ["O", 0.1283, 0.6308, 0.4698], ["Ti", 0.3458, 0.3557, 0.6971], ["N", 0.9094, 0.7681, 0.8441], ["N", 0.981, 0.7545, 0.9372], ["O", 0.249, 0.2866, 0.7446], ["O", 0.284, 0.5302, 0.8904], ["O", 0.6313, 0.1084, 0.9858]]}, "structure_after_r2scan": {"lattice_angstrom": [[10.88, 0.0, 0.0], [0.0, 10.88, 0.0], [0.0, 0.0, 30.254]], "sites_fractional": [["Si", 0.0149, 0.0121, 0.4535], ["Si", 0.2312, 0.2278, 0.4473], ["Si", 0.0224, 0.5258, 0.4515], ["Si", 0.2365, 0.7291, 0.4462], ["Si", 0.5227, 0.0206, 0.4488], ["Si", 0.7393, 0.2288, 0.4553], ["Si", 0.5211, 0.5145, 0.4507], ["Si", 0.7209, 0.7264, 0.4498], ["Si", 0.1242, 0.3779, 0.4065], ["Si", 0.3783, 0.1256, 0.4043], ["Si", 0.1218, 0.8729, 0.406], ["Si", 0.3768, 0.6168, 0.4045], ["Si", 0.6309, 0.3708, 0.4083], ["Si", 0.8726, 0.119, 0.4079], ["Si", 0.6209, 0.8711, 0.4049], ["Si", 0.8732, 0.6252, 0.407], ["Si", 0.9965, 0.249, 0.3615], ["Si", 0.2501, 0.9974, 0.3603], ["Si", 0.9971, 0.7497, 0.3602], ["Si", 0.2497, 0.4971, 0.3593], ["Si", 0.503, 0.2534, 0.3603], ["Si", 0.7491, 0.9976, 0.3605], ["Si", 0.4954, 0.7488, 0.3594], ["Si", 0.7519, 0.4965, 0.3609], ["Si", 0.125, 0.125, 0.3147], ["Si", 0.375, 0.375, 0.3147], ["Si", 0.125, 0.625, 0.3147], ["Si", 0.375, 0.875, 0.3147], ["Si", 0.625, 0.125, 0.3147], ["Si", 0.875, 0.375, 0.3147], ["Si", 0.625, 0.625, 0.3147], ["Si", 0.875, 0.875, 0.3147], ["Si", 0.0, 0.0, 0.2697], ["Si", 0.25, 0.25, 0.2697], ["Si", 0.0, 0.5, 0.2697], ["Si", 0.25, 0.75, 0.2697], ["Si", 0.5, 0.0, 0.2697], ["Si", 0.75, 0.25, 0.2697], ["Si", 0.5, 0.5, 0.2697], ["Si", 0.75, 0.75, 0.2697], ["Si", 0.125, 0.375, 0.2248], ["Si", 0.375, 0.125, 0.2248], ["Si", 0.125, 0.875, 0.2248], ["Si", 0.375, 0.625, 0.2248], ["Si", 0.625, 0.375, 0.2248], ["Si", 0.875, 0.125, 0.2248], ["Si", 0.625, 0.875, 0.2248], ["Si", 0.875, 0.625, 0.2248], ["Si", 0.0, 0.25, 0.1798], ["Si", 0.25, 0.0, 0.1798], ["Si", 0.0, 0.75, 0.1798], ["Si", 0.25, 0.5, 0.1798], ["Si", 0.5, 0.25, 0.1798], ["Si", 0.75, 0.0, 0.1798], ["Si", 0.5, 0.75, 0.1798], ["Si", 0.75, 0.5, 0.1798], ["Si", 0.125, 0.125, 0.1349], ["Si", 0.375, 0.375, 0.1349], ["Si", 0.125, 0.625, 0.1349], ["Si", 0.375, 0.875, 0.1349], ["Si", 0.625, 0.125, 0.1349], ["Si", 0.875, 0.375, 0.1349], ["Si", 0.625, 0.625, 0.1349], ["Si", 0.875, 0.875, 0.1349], ["Si", 0.0023, 0.9976, 0.0875], ["Si", 0.2522, 0.2488, 0.0886], ["Si", 0.9943, 0.5014, 0.0894], ["Si", 0.2447, 0.7633, 0.0893], ["Si", 0.495, 0.0001, 0.0889], ["Si", 0.7499, 0.2534, 0.0897], ["Si", 0.4991, 0.5004, 0.0893], ["Si", 0.7573, 0.7452, 0.0901], ["Si", 0.1197, 0.3751, 0.0467], ["Si", 0.3702, 0.1216, 0.0392], ["Si", 0.1238, 0.878, 0.036], ["Si", 0.3806, 0.644, 0.049], ["Si", 0.6227, 0.3724, 0.0422], ["Si", 0.8799, 0.133, 0.0457], ["Si", 0.6298, 0.8717, 0.0493], ["Si", 0.8791, 0.6266, 0.0393], ["Si", 0.0134, 0.2418, 0.9972], ["Si", 0.2242, 0.0288, 0.9886], ["Si", 0.0293, 0.7206, 0.9897], ["Si", 0.2346, 0.5288, 0.0135], ["Si", 0.5323, 0.2136, 0.9982], ["Si", 0.7392, 0.0133, 0.0077], ["Si", 0.5287, 0.7377, 0.001], ["Si", 0.7277, 0.5175, 0.9986], ["O", 0.1105, 0.4564, 0.792], ["N", 0.2659, 0.2448, 0.5017], ["O", 0.4137, 0.2126, 0.6648], ["O", 0.3092, 0.7872, 0.4876], ["Ti", 0.3408, 0.0958, 0.6234], ["O", 0.718, 0.7576, 0.9076], ["N", 0.9948, 0.9899, 0.5091], ["O", 0.9268, 0.9398, 0.6046], ["Ti", 0.0331, 0.6808, 0.8829], ["O", 0.471, 0.9811, 0.4988], ["O", 0.7966, 0.9462, 0.9652], ["O", 0.6332, 0.1176, 0.4698], ["O", 0.9161, 0.0431, 0.806], ["O", 0.9825, 0.4874, 0.5018], ["Zr", 0.5468, 0.1003, 0.6982], ["Zr", 0.0291, 0.2008, 0.6387], ["Zr", 0.9005, 0.3562, 0.554], ["Zr", 0.5394, 0.8443, 0.6303], ["Zr", 0.7979, 0.6332, 0.8012], ["Ti", 0.5982, 0.2787, 0.8854], ["Zr", 0.2107, 0.4206, 0.6077], ["O", 0.4345, 0.9184, 0.8548], ["Zr", 0.7229, 0.1086, 0.827], ["O", 0.1203, 0.1248, 0.4594], ["Zr", 0.3302, 0.8716, 0.5454], ["O", 0.1512, 0.3191, 0.6632], ["O", 0.0391, 0.5044, 0.8836], ["N", 0.8445, 0.236, 0.6043], ["O", 0.0219, 0.2731, 0.853], ["O", 0.7125, 0.087, 0.7551], ["O", 0.3208, 0.9075, 0.7603], ["O", 0.477, 0.0158, 0.5847], ["O", 0.3545, 0.6825, 0.8137], ["Zr", 0.0457, 0.7936, 0.6203], ["N", 0.7615, 0.2447, 0.8739], ["Zr", 0.7537, 0.6354, 0.6333], ["O", 0.2176, 0.2893, 0.9128], ["O", 0.6725, 0.2103, 0.6637], ["O", 0.4545, 0.3926, 0.7332], ["Zr", 0.6734, 0.5801, 0.9018], ["O", 0.3384, 0.4544, 0.9843], ["O", 0.524, 0.2368, 0.5412], ["Ti", 0.014, 0.712, 0.7253], ["O", 0.7679, 0.4714, 0.9478], ["O", 0.4534, 0.1295, 0.7512], ["Ti", 0.3738, 0.3419, 0.5322], ["O", 0.1396, 0.6147, 0.9846], ["O", 0.7846, 0.4717, 0.5981], ["N", 0.5237, 0.4423, 0.8858], ["O", 0.9634, 0.2409, 0.7555], ["N", 0.127, 0.562, 0.7118], ["N", 0.5499, 0.2013, 0.8354], ["Zr", 0.0037, 0.4228, 0.7343], ["Zr", 0.7791, 0.0639, 0.6241], ["O", 0.948, 0.718, 0.5635], ["Zr", 0.5563, 0.8571, 0.8972], ["O", 0.1134, 0.1366, 0.982], ["O", 0.5851, 0.6993, 0.6688], ["O", 0.6587, 0.9701, 0.6637], ["Ti", 0.7687, 0.3482, 0.647], ["Zr", 0.8664, 0.8947, 0.9085], ["O", 0.246, 0.0352, 0.5639], ["O", 0.4904, 0.8157, 0.9573], ["N", 0.2636, 0.0096, 0.9353], ["N", 0.7907, 0.5225, 0.8544], ["Ti", 0.568, 0.0848, 0.5384], ["O", 0.5048, 0.2515, 0.9448], ["O", 0.0309, 0.4673, 0.5826], ["O", 0.9127, 0.352, 0.6771], ["Zr", 0.5407, 0.5597, 0.7154], ["O", 0.9107, 0.7032, 0.6588], ["Zr", 0.8985, 0.3678, 0.8936], ["N", 0.1156, 0.7474, 0.7755], ["Ti", 0.0077, 0.8709, 0.8052], ["Ti", 0.4164, 0.5577, 0.8546], ["O", 0.633, 0.6109, 0.7679], ["Zr", 0.2912, 0.8594, 0.8223], ["Zr", 0.236, 0.9507, 0.7056], ["O", 0.724, 0.0237, 0.5592], ["O", 0.1659, 0.7576, 0.8648], ["Zr", 0.1028, 0.6071, 0.5451], ["N", 0.4055, 0.9776, 0.6655], ["O", 0.9143, 0.8567, 0.7489], ["O", 0.3626, 0.6443, 0.7218], ["O", 0.3422, 0.4488, 0.8116], ["N", 0.1467, 0.7989, 0.6796], ["O", 0.418, 0.773, 0.5891], ["N", 0.3312, 0.4779, 0.6581], ["Zr", 0.4001, 0.2607, 0.7926], ["O", 0.1838, 0.0757, 0.6482], ["O", 0.1693, 0.7917, 0.5633], ["Zr", 0.3666, 0.3771, 0.9296], ["O", 0.618, 0.6201, 0.9823], ["O", 0.9571, 0.3001, 0.9522], ["O", 0.99, 0.0232, 0.9014], ["O", 0.6206, 0.6219, 0.4662], ["O", 0.1596, 0.6199, 0.6171], ["O", 0.8042, 0.283, 0.4997], ["Zr", 0.1571, 0.1008, 0.8959], ["Zr", 0.8634, 0.883, 0.5414], ["N", 0.2522, 0.2133, 0.8314], ["N", 0.0618, 0.2295, 0.5694], ["O", 0.3261, 0.2807, 0.5891], ["O", 0.7006, 0.9712, 0.8699], ["O", 0.2578, 0.4871, 0.5461], ["N", 0.9056, 0.5762, 0.7504], ["O", 0.4584, 0.4443, 0.4919], ["O", 0.1414, 0.987, 0.8286], ["O", 0.6972, 0.7801, 0.598], ["O", 0.5239, 0.6827, 0.8743], ["Ti", 0.2436, 0.6277, 0.6734], ["O", 0.0958, 0.0355, 0.7402], ["Zr", 0.1726, 0.3909, 0.8527], ["Zr", 0.2368, 0.5927, 0.7718], ["Zr", 0.106, 0.1604, 0.7913], ["O", 0.914, 0.0824, 0.673], ["O", 0.6807, 0.4874, 0.675], ["O", 0.777, 0.8, 0.4917], ["Zr", 0.8876, 0.0522, 0.7386], ["Ti", 0.1346, 0.1257, 0.5305], ["O", 0.1283, 0.6338, 0.4694], ["Ti", 0.3261, 0.3347, 0.6952], ["N", 0.9157, 0.7718, 0.8429], ["N", 0.9814, 0.7515, 0.9368], ["O", 0.238, 0.2684, 0.7445], ["O", 0.2905, 0.5181, 0.891], ["O", 0.6342, 0.1079, 0.9884]]}, "definitions": "The barrier for holes is the channel's valence edge less the insulator's, and that for electrons is the insulator's conduction edge less the channel's. By our own rule, the glass's valence edge passes over one filled level for every 20 anions, which in oxides usually puts it 0.2 to 0.7 eV under the highest, and with nitrogen can put it further. Its conduction edge passes over up to as many empty levels that are spread over fewer than ten atoms.", "run_times": ["r²SCAN and HSE06 on the channel's crystal in our DFT code (8 atoms): 26 s on 16 vCPUs (Intel Xeon).", "melt, quench and vibrations of the glass with PET-MAD, 6 runs (104 atoms): 1,707 to 2,319 s each on 4 vCPUs (AMD EPYC).", "r²SCAN relaxation of the glass in our DFT code, 6 runs (104 atoms): 176 to 435 s each on 16 vCPUs (AMD EPYC, Intel Xeon).", "levels of the glass in our DFT code, once with HSE06 and twice with dielectric-dependent PBE0, 6 runs (104 atoms): 239 to 404 s each on 16 vCPUs (AMD EPYC, Intel Xeon).", "melt and quench of the insulator on the channel with PET-MAD, 10 runs (215 atoms): 553 to 1,482 s each on 16 vCPUs (AMD EPYC, Intel Xeon).", "r²SCAN relaxation of the stack in our DFT code, 10 runs (215 atoms): 117 to 419 s each on 16 vCPUs (AMD EPYC, Intel Xeon)."]}